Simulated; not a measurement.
{"formula": "Rb2KScF6", "space_group": "P2_1/c", "property": "effective masses", "method": {"name": "r²SCAN without spin–orbit coupling or phonons, as the bare bands' conductivity masses, averaged over each edge's carriers at 300 K", "program": "The DFT code and BoltzTraP2 26.3.1", "known_error": "We have no test on bands as narrow as its holes', whose masses depend strongly on the functional, and whose real carriers often hop as small polarons, while in our tests the electrons' masses of 12 semiconductors were 8% off HSE06's."}, "notes": ["A carrier's mass is the harmonic mean over directions.", "The distance to the next band is the least at one k-point, among the states within 0.1 eV of the edge.", "A density-of-states mass gives the effective density of states at 300 K, and can lie under the conductivity mass where a band isn't parabolic.", "Values are capped at 50 mₑ. A heavier mass is only rough, and the interpolation's noise can make it far too light.", "Coordinates of k are in the reciprocal axes of the conventional cell.", "The remaining notes are on the crystal's structure and ground state.", "The gap of a halide in r²SCAN is typically 25 to 35% too narrow, by our tests."], "values": {"electron_mass_mₑ": 0.55, "electron_masses_by_direction_mₑ": {"along b": 0.54, "along c": 0.54, "normal to the bc plane": 0.55}, "electron_density_of_states_mass_mₑ": 0.54, "effective_density_of_conduction_states_at_300_K_per_cm3": 9.9e+18, "conduction_bottom_at": "Γ", "distance_to_the_next_conduction_band_eV": 0.25, "hole_mass_mₑ": "over 50", "hole_masses_by_direction_mₑ": {"along b": 49, "at 19° from c": "over 50", "at 19° from the normal to the bc plane": "over 50"}, "hole_density_of_states_mass_mₑ": 43, "effective_density_of_valence_states_at_300_K_per_cm3": 7.1e+21, "valence_top_at": "zone-boundary point k = (0, 0.5, 0.5)", "distance_to_the_next_valence_band_eV": 0.0}, "structure": {"cell": {"a": 6.345, "b": 6.39, "c": 10.987, "beta": 125.09}, "sites": [["Rb", "4e", 0.2567, 0.0318, 0.7501], ["K", "2a", 0, 0, 0], ["Sc", "2d", 0.5, 0, 0.5], ["F", "4e", 0.2155, 0.0193, 0.2808], ["F", "4e", 0.2785, 0.6863, 0.0318], ["F", "4e", 0.355, 0.2457, 0.0375]], "relaxed_in": "r²SCAN", "starting_structure": "a measured one from the Crystallography Open Database"}, "ground_state": {"method": "r²SCAN", "program": "dft", "energy_above_hull_meV_per_atom": 0, "magnetic_order": "none"}, "notes_on_the_results": {"notes": ["Holes, whose edge lies at the zone-boundary point k = (0, 0.5, 0.5): 49.1 mₑ along b, 66 at 19° from c and 100 at 19° from the normal to the bc plane, with a harmonic mean of 66. Their density-of-states mass, with all bands and valleys, is 43.2 mₑ. Two bands meet at the edge."]}, "run_times": {"this_property": ["r²SCAN single point with band energies, 5 runs (20 atoms, 24 k-points): from 12 s (bands at 48 k-points) to 28 s (bands at 320 k-points) on 16 vCPUs (AMD EPYC), summing to 1.7 min.", "BoltzTraP2, band interpolation and Boltzmann transport (20 atoms, 25 bands, 447 irreducible k-points): 12 s on 4 vCPUs (AMD EPYC).", "Together these used 27 vCPU-minutes."]}}